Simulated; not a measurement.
{"material": "amorphous Ge₂₇Se₅₀Te₂₃", "nominal_atomic_percent": {"Ge": 27.0, "Se": 50.0, "Te": 23.0}, "how_its_cells_were_made": "A learned potential (a NEP) cooled 6 melts of about 100 atoms (starting temperature 1200 K) at 0.7 K/ps, under 0.3 GPa, and another, PET-MAD, annealed them. VASP, in r²SCAN+rVV10 without spin, then relaxed each glass's atoms and volume at 0 K. The melts were cooled under a load, which was chosen to bring six trial glasses near their measured densities. So fast a quench leaves more disorder than a real glass has, and the composition may really crystallise or unmix.", "cell": "Number 6 of 6. One cell's values scatter about the glass's.", "atoms_in_the_cell": {"Ge": 27, "Se": 50, "Te": 23}, "structure": {"method": "A learned potential's quench, last relaxed in r²SCAN+rVV10 by our DFT code.", "cubic_cell_side_angstrom": 14.802, "positions_angstrom": {"Ge": [[12.72, 4.0, 0.68], [14.36, 12.99, 2.76], [7.57, 0.61, 9.6], [10.94, 0.97, 10.35], [14.16, 7.35, 0.09], [11.73, 3.61, 4.16], [2.04, 14.22, 8.16], [6.62, 8.06, 3.39], [5.12, 3.7, 13.34], [12.62, 3.49, 8.7], [0.04, 1.09, 14.64], [7.04, 6.89, 14.74], [3.84, 10.36, 3.94], [1.51, 9.2, 10.84], [10.15, 1.66, 1.52], [12.48, 10.72, 4.09], [8.87, 10.06, 4.0], [8.16, 2.92, 4.32], [3.62, 8.23, 8.57], [12.76, 13.64, 12.1], [3.77, 1.92, 0.69], [4.08, 11.35, 6.76], [7.33, 9.52, 13.1], [13.75, 10.14, 12.35], [0.26, 0.01, 5.61], [0.04, 1.5, 10.52], [6.25, 3.47, 9.89]], "Se": [[1.63, 9.57, 8.49], [6.61, 9.72, 10.85], [8.61, 11.42, 13.78], [12.69, 9.71, 6.19], [8.14, 0.64, 5.07], [6.67, 13.35, 10.48], [1.37, 14.23, 3.47], [4.13, 1.57, 3.06], [5.45, 11.86, 4.85], [13.76, 3.55, 5.38], [1.12, 11.14, 12.15], [4.27, 3.92, 11.14], [8.18, 8.11, 5.18], [5.69, 1.53, 14.13], [9.85, 4.11, 5.53], [4.02, 12.88, 8.54], [0.1, 3.63, 9.5], [5.38, 9.53, 7.66], [1.53, 7.56, 13.97], [14.66, 2.85, 1.45], [6.91, 6.07, 2.12], [0.25, 12.97, 7.35], [0.03, 6.74, 2.33], [9.01, 7.99, 13.91], [12.94, 5.64, 13.79], [7.2, 4.88, 13.46], [10.81, 9.77, 2.69], [2.12, 10.79, 5.51], [7.21, 10.05, 2.27], [12.44, 13.1, 4.21], [11.6, 1.41, 3.36], [13.05, 14.79, 9.68], [2.3, 1.11, 6.59], [14.23, 8.07, 11.25], [4.38, 8.04, 4.25], [6.44, 4.42, 5.07], [12.08, 11.43, 11.29], [11.21, 2.52, 14.39], [8.29, 3.04, 1.96], [10.4, 14.59, 12.31], [5.47, 8.6, 14.31], [11.1, 3.29, 10.54], [1.92, 0.11, 10.48], [11.83, 5.29, 2.46], [9.63, 0.26, 8.48], [7.76, 2.25, 11.31], [3.31, 4.16, 0.01], [14.4, 2.37, 12.68], [2.22, 0.23, 0.01], [9.3, 11.85, 5.51]], "Te": [[3.1, 10.68, 1.46], [4.72, 12.4, 13.33], [4.05, 3.76, 4.25], [3.33, 5.87, 7.42], [1.2, 6.61, 5.9], [8.75, 10.72, 9.93], [3.68, 7.86, 11.16], [8.59, 6.53, 10.88], [5.74, 1.64, 8.11], [12.68, 9.49, 14.58], [10.38, 8.36, 9.99], [11.96, 5.85, 7.86], [14.75, 10.4, 2.91], [14.35, 7.13, 8.1], [12.99, 1.59, 6.84], [7.29, 13.47, 12.99], [7.29, 5.48, 8.6], [10.28, 10.12, 7.15], [7.44, 14.18, 2.98], [4.81, 13.02, 1.2], [9.6, 13.95, 1.24], [2.44, 7.61, 1.61], [13.62, 13.58, 0.24]]}}, "density": {"method": "The volume that VASP's r²SCAN+rVV10 gave after the learned potential's quench.", "known_error": "It was about 4% under the measured density in 32 chalcogenide glasses and films.", "g_per_cm3": 4.53}, "thermal_conductivity": {"method": "Calculated by the harmonic theory of Allen and Feldman, in r²SCAN+rVV10 without spin, by our plane-wave PAW DFT code. That relaxed the cell's atoms again at its volume, to 0.003 eV/Å, and found its force constants by perturbation theory, at 300 eV and Γ. They were interpolated to 4×4×4 wavevectors. The long-ranged forces of the Born charges are left out in this cell, where the filled and empty levels at that k-point, which may be a defect's, lie within 0.5 eV, and the levels there are smeared by 0.05 eV. A mode's diffusivity sums its couplings to the others by the heat flux, and we gave that sum's delta function a Gaussian's standard deviation of 0.36 meV, which is four spacings of the lower half of the modes. The modes have Bose–Einstein statistics, and the structure is frozen at every temperature. Anharmonicity, the long free paths of sound waves, any electrons' heat and a film's interfaces are left out.", "known_error": "It usually reads low, and it failed its check on changes. For about 35 chalcogenide glasses and films at room temperature, it gave a median of about 0.75 of the measured value, and 0.6 to 1.15 for eight in ten. Most bulk selenides read about 0.7, as did Ge₂Sb₂Te₅, the best-measured film, while one laboratory's films and two Te-rich glasses mostly read high. It followed the changes among bulk Ge–Ga–Se glasses, but among like tellurides it did worse than assuming none. Other temperatures are unchecked, and many such glasses soften or crystallise below 600 K.", "at_300_k_w_per_m_k": 0.124, "along_x_y_and_z_at_300_k_w_per_m_k": [0.117, 0.123, 0.132], "by_temperature_w_per_m_k": {"100 K": 0.114, "150 K": 0.12, "200 K": 0.122, "250 K": 0.123, "300 K": 0.124, "400 K": 0.125, "500 K": 0.125, "600 K": 0.125}}, "run_times": ["r²SCAN+rVV10 relaxation, perturbation theory and Allen–Feldman sums in our DFT code (100 atoms): 1,049 s on 16 vCPUs (AMD EPYC)."]}